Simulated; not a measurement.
{"formula": "PbCr5S8", "space_group": "C2/m", "property": "relaxed structure and formation energy", "method": {"name": "r²SCAN", "program": "dft", "known_error": "On magnetic metals in our tests, it missed measured formation enthalpies by 0.08 eV per atom and volumes by 2% on average. Its competing phases and elements may have used any of our builds. Put on one zero, their energies agreed within 0.13 meV per atom in nine of ten, but about one magnetic run in fifty ended in another state."}, "notes": ["A learned potential took the relaxation's first steps, and DFT finished it. No distortion of lower symmetry was looked for, except any that an order of spins or orbitals brings, so the crystal may be unstable against one.", "The values with spin–orbit coupling rest on a further run, with no atom moved and the spins started along c. All the others leave it out.", "The hull is built from a list of measured and predicted phases of these elements, in the same method. Most of those were relaxed by a learned potential and then loosely by DFT, which in a few left the potential's cell as it was.", "In our tests the cohesive energies of 22 transition metals missed by 0.4 eV per atom on average, and a compound carries its elements' errors in proportion.", "Without spin–orbit coupling, which lowers free atoms of Tl, Pb, Bi and Po, the cohesive energy is too high.", "The states at the Fermi level are averaged over about 0.1 eV.", "A label such as Cr1 counts that element's sites, in the structure's order.", "The formation energy is relative to fcc Pb, antiferromagnetic bcc Cr and orthorhombic S₈.", "Our list of phases has no other structure of this formula, so none was compared.", "Without a U, r²SCAN can turn an insulating sulfide or selenide with moments into a metal, as r²SCAN did GaV₄S₈ in our tests, though most such metals had no gap in HSE06 either.", "r²SCAN can give a metal moments that are too large, or that the real one lacks, and can choose the wrong order.", "r²SCAN's large moments on Cr made several metals' volumes over 5% too large in our tests."], "caution": "Some of these results are doubtful; see the notes after them.", "structure": {"cell": {"a": 17.903, "b": 3.469, "c": 8.793, "beta": 105.27}, "sites": [["Pb", "2a", 0, 0, 0], ["Cr", "2c", 0, 0, 0.5], ["Cr", "4i", 0.2954, 0, 0.1678], ["Cr", "4i", 0.3387, 0, 0.5176], ["S", "4i", 0.0877, 0, 0.3356], ["S", "4i", 0.1707, 0, 0.9841], ["S", "4i", 0.2396, 0, 0.6591], ["S", "4i", 0.4238, 0, 0.3503]], "relaxed_in": "r²SCAN", "before_relaxation": {"source": "a guess, made by putting other elements into another crystal's structure, and relaxing or resizing it with learned potentials", "space_group": "C2/m", "cell": {"a": 17.928, "b": 3.478, "c": 8.807, "beta": 105.06}, "sites": [["Pb", "2a", 0, 0, 0], ["Cr", "2c", 0, 0, 0.5], ["Cr", "4i", 0.2961, 0, 0.1659], ["Cr", "4i", 0.3406, 0, 0.5233], ["S", "4i", 0.0864, 0, 0.3325], ["S", "4i", 0.1705, 0, 0.986], ["S", "4i", 0.238, 0, 0.6567], ["S", "4i", 0.4233, 0, 0.3501]]}}, "values": {"formation_energy_eV_per_atom": -0.992, "energy_above_hull_meV_per_atom": 0, "cohesive_energy_eV_per_atom": 4.13, "band_gap_eV": 0.0, "states_at_fermi_level_per_eV_per_atom": 0.22, "unenhanced_sommerfeld_coefficient_mJ_per_K2_per_mol_of_atoms": 0.51, "density_g_per_cm3": 4.56, "volume_Å3_per_atom": 18.82, "magnetic_order": "antiferromagnetic", "kind_of_order_is_decided_in_this_method": false, "net_moment_μB_per_formula_unit": 0.0, "formation_energy_with_spin_orbit_eV_per_atom": -0.982, "band_gap_with_spin_orbit_eV": 0.0, "states_at_fermi_level_with_spin_orbit_per_eV_per_atom": 0.21, "dimensions_of_bonding": 3, "is_polar": false, "nearest_neighbours_Å": {"Cr–S": 2.35, "Pb–S": 2.96}, "neighbours": {"Pb": "4 S (2 at 2.96 and 2 at 3.10 Å) and 2 Pb at 3.47 Å", "Cr1": "6 S (4 at 2.38 and 2 at 2.40 Å) [CrS₆ octahedron, angles 86 to 94°]", "Cr2 and Cr3": "6 S at 2.35 to 2.50 Å and 1 Cr at 2.97 Å [CrS₆ octahedron, angles 87 to 96°]", "S1 and S2": "3 Cr at 2.35 to 2.40 Å and 1 Pb at 2.96 to 3.10 Å", "S3": "5 Cr (1 at 2.42, 2 at 2.49 and 2 at 2.50 Å)", "S4": "4 Cr (3 at 2.38 and 1 at 2.43 Å)"}, "lowest_mixture_of_other_formulas": [{"formula": "PbCr3S5", "space_group": "C2/m", "share_of_atoms": 0.643, "formation_energy_eV_per_atom": -0.947, "structure_is_by_analogy": true}, {"formula": "Cr2S3", "space_group": "R-3", "share_of_atoms": 0.357, "formation_energy_eV_per_atom": -1.044, "structure_is_from": "the Materials Project"}], "energy_above_that_mixture_meV_per_atom": -10}, "notes_on_the_results": {"notes": ["Through its 4 S, Pb shares corners with 12 Cr. Through its 6 S, Cr1 shares edges with 6 Cr, and corners with 2 Pb and 4 Cr (Cr–S–Cr 132°). Through its 6 S, Cr2 shares a face with 1 Cr, edges with 4 Cr, and corners with 3 Pb and 6 Cr (Cr–S–Cr 131 to 132°). Through its 6 S, Cr3 shares a face with 1 Cr, edges with 6 Cr, and corners with 2 Pb and 4 Cr (Cr–S–Cr 131 to 132°).", "The relaxed crystal is itself among the listed phases, one built by analogy with a form of InCr₅S₈.", "The magnetic order is undecided, since the lowest states are too close to rank with confidence."]}, "run_times": {"relaxation_and_ground_state": ["The learned potential PET-OMat, first guess at the structure, which DFT may not use (14 atoms): 7 s on 4 vCPUs (AMD EPYC).", "r²SCAN single point, 2 runs (14 atoms): 9 s (60 k-points, spin-polarised) and 20 s (144 k-points, light settings) on 4 vCPUs.", "r²SCAN single point, 41 runs (spin-polarised): from 6 s (14 atoms, 144 k-points, light settings) to 3.1 min (28 atoms, 240 k-points) on 16 vCPUs, summing to 18 min.", "r²SCAN relaxation, 6 runs (spin-polarised): from 32 s (14 atoms, 192 k-points, 6 steps) to 69 s (28 atoms, 80 k-points, 6 steps) on 16 vCPUs, summing to 5.2 min.", "r²SCAN single point with band energies (28 atoms, 240 k-points, bands at 131 k-points, spin-polarised): 63 s on 16 vCPUs (AMD EPYC).", "r²SCAN single point with density of states (28 atoms, 45 k-points, 360-point k-mesh for the density of states, spin-polarised): 66 s on 16 vCPUs (Intel Xeon).", "r²SCAN+SOC single point with density of states (28 atoms, 45 k-points, 360-point k-mesh for the density of states): 1.8 min on 16 vCPUs (AMD EPYC).", "Together these used 7.2 vCPU-hours."]}}